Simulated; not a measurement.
{"formula": "HoCu4In", "space_group": "F-43m", "property": "optical response and colour of a metal", "method": {"name": "r²SCAN", "program": "our DFT code", "known_error": "In our tests on 21 metals, its reflectance near 633 nm missed the measured one by 4 percentage points in the median, but by 19 to 28 in copper, TiN and AuAl₂, and in an earlier test by 38 in VN."}, "notes": ["The spectrum is that of independent particles, without local fields or spin–orbit coupling. The free electrons' damping isn't calculated, but taken as 0.1 eV. The transitions between bands are smeared by 0.1 eV, and their lifetimes, which would smooth peaks and dips, are left out.", "A reflectance is a flat surface's at normal incidence, and the colour is that of its mirror reflection in daylight. They and ε are means over polarisations. The film is free-standing and has that mean ε, and the sunlight is AM1.5G. The sphere is far smaller than the wavelength, and a value for a range is a mean over photon energy.", "r²SCAN puts the filled d bands of Cu too high, so any transitions from them begin too low, in a true metal by some tenths of an eV. The 4f electrons of Ho are held in the core, so every transition from or to them is missing.", "The remaining notes are on the crystal's structure and ground state.", "Ho is calculated as trivalent, with its 4f electrons held in the core, so their moment and levels are left out. Its PAW file is pslibrary's, regenerated with an added f projector that was set by agreement with VASP."], "caution": "Some of these results are doubtful; see the notes after them.", "values": {"unscreened_plasma_energy_of_free_electrons_eV": null, "lowest_plasmon_eV": null, "interband_onset_eV": 0.64, "reflectance_percent": {"450 nm": 62, "550 nm": 71, "633 nm": 74, "650 nm": 74}, "permittivity_at_633_nm": {"ε1": -21, "ε2": 40}, "interband_ε2": {"0.5 eV": 0.04, "0.75 eV": 4.0, "1 eV": 31, "1.25 eV": 51, "1.5 eV": 95, "2 eV": 36, "3 eV": 13, "5 eV": 7.6}, "plasmonic_quality_−ε1/ε2_at_633_nm": 0.53, "colour_CIELAB": {"L*": 87, "a*": 0, "b*": 6, "C*": 6}, "sunlight_absorbed_by_an_opaque_piece_percent": 33, "daylight_through_a_10_nm_film_percent": 14, "absorption_of_a_small_sphere_in_water_um2_per_um3": {"400 to 700 nm": 12, "700 to 1350 nm": 1.4}, "mean_interband_ε2_from_800_to_2500_nm": 37}, "structure": {"cell": {"a": 7.147}, "sites": [["Ho", "4a", 0, 0, 0], ["Cu", "16e", 0.6247, 0.6247, 0.6247], ["In", "4c", 0.25, 0.25, 0.25]], "relaxed_in": "r²SCAN", "starting_structure": "a calculated one from the Open Quantum Materials Database"}, "ground_state": {"method": "r²SCAN", "program": "our DFT code", "energy_above_hull_meV_per_atom": 0, "magnetic_order_without_4f_moments": "none"}, "notes_on_the_results": {"notes": ["In this method it is a semimetal, whose few free carriers depend on how the Fermi level is smeared. Their plasma energy comes out about 1.4 eV, which is too rough to count as a value, and the plasmon gets none either.", "Up to 8 eV, the mean ε₂ of the transitions between bands has a local peak of 98 at 1.5 eV. It first reaches 1 at 0.64 eV.", "The absorption of a small sphere of it in water has no strong, clear peak between 0.5 and 5 eV, but rises to 68 μm² per μm³ by 5 eV. The sphere's plasmon needs ε₁ near −3.5 and a small ε₂."]}, "run_times": {"this_property": ["Our DFT code, r²SCAN single point with independent-particle optics (6 atoms, 9×9×9 k-mesh, 34 empty bands): 5.6 min on 4 vCPUs (AMD EPYC)."]}}